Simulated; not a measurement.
{"material": "5 layers of WS₂, stacked as AbA BaB CbC BcB CbC", "series": ["5 layers of WS₂: the stacking changes"], "method": "Plane-wave PAW DFT in VASP, with static nuclei and a dipole correction, for a free-standing stack. It's relaxed in r²SCAN+rVV10 at 380 eV and 12×12 k-points, and again in each of rev-vdW-DF2, optB86b-vdW and LDA, on that method's own lattice. The lattice is the lone layer's. HSE06-D3(BJ) gives single points on the r²SCAN+rVV10 structures, at 350 eV and 6×6 k-points. Levels are generalised Kohn–Sham ones, on the mesh and the lines of symmetry, or for HSE06 on its mesh and at the main method's edges and valleys. Spin–orbit coupling is left out unless it's named, and starts with spin were tried in r²SCAN+rVV10. Each layer's type of structure is assumed, and it may never have been made in that form. The stacking is chosen, and keeps its threefold symmetry. It needn't be the lowest. The FFT grids are set by hand, so that compared runs share them, and VASP warns wherever one is under its accurate size.", "definitions": "A stacking's letters are its planes' sites from the bottom, with capitals for the anions and a space between layers. Two layers are parallel if the sites run the same way from the first plane of each to its second. The binding energy is against the layers alone on the same lattice, per area of one interface, and a spacing is between the facing planes of atoms. The potential's step is the electrostatic potential in the vacuum above less that below, and so is positive where the dipole points up. An electron's vacuum level is that much higher below than above. The polarisation is the dipole per area, which is ε₀ times the step. The moved electrons are those that cross the middle of a gap as the layers are put together.", "known_errors": ["Against measurements, r²SCAN+rVV10's mean absolute error, as a share of their mean, is 16% for the steps of BN's and four dichalcogenides' parallel stacks of 2 to 6 layers (chiefly Wang et al., arXiv:2108.07659, and Cao et al., arXiv:2407.20303; 14 values, mostly too low; 18% in changes between like cases, with 13 of 16 the right way; mark met); 0.3% for hexagonal layers' lattice constants, against their bulk crystals' (11 values, mostly too high; 2.2% in changes between like cases, with 53 of 53 the right way; mark met); 1.6% for the distances between layers' middles, against their bulk crystals' (13 values, mostly too high; 3.4% in changes between like cases, with 67 of 67 the right way; mark met). The marks are our own, and were set beforehand.", "r²SCAN+rVV10's steps are 10% off measured ones in bilayers and 20% in thicker stacks, for BN and dichalcogenides. It puts MoS₂'s above those of WS₂, MoSe₂ and WSe₂, where the one study of all four puts it lowest.", "The LDA has no long-range dispersion. Its binding energies in an early sample of bilayers differ from r²SCAN+rVV10's by 34% (144 cases, mostly below, and 50% at worst).", "Band edges and gaps weren't checked against measurements. These methods' gaps, HSE06's included, are usually under a free layer's quasiparticle gap."], "layers": [{"layer": "WS₂", "structure": "trigonal prismatic (H)", "r²SCAN+rVV10": {"own_lattice_constant_A": 3.173, "strain_percent": 0.0, "size_of_its_own_step_V": 0.0}}], "each_layer_against_the_one_below": ["antiparallel", "parallel", "antiparallel", "antiparallel"], "lattice_constant_A": {"r²SCAN+rVV10": 3.173, "rev-vdW-DF2": 3.17, "optB86b-vdW": 3.168, "LDA": 3.131}, "binding_energy_meV_per_A2": {"r²SCAN+rVV10": 22.63, "LDA": 12.53}, "spacings_from_the_bottom_A": {"r²SCAN+rVV10": [3.133, 3.117, 3.125, 3.134], "rev-vdW-DF2": [3.056, 3.05, 3.055, 3.056], "optB86b-vdW": [3.076, 3.067, 3.076, 3.076], "LDA": [2.947, 2.941, 2.952, 2.948]}, "potential's_step_mV": {"r²SCAN+rVV10": 55.5, "rev-vdW-DF2": 61.2, "optB86b-vdW": 57.6, "LDA": 79.0, "HSE06-D3(BJ)": 49.9}, "methods_agree_on_its_sign": "yes", "polarisation_pC_per_m": {"r²SCAN+rVV10": 0.491, "rev-vdW-DF2": 0.542, "optB86b-vdW": 0.51, "LDA": 0.699, "HSE06-D3(BJ)": 0.442}, "rise_of_the_mean_potential_at_the_atoms_from_each_layer_to_the_next_mV": {"r²SCAN+rVV10": [7.5, 55.4, -0.6, -6.9], "rev-vdW-DF2": [8.9, 60.8, -0.3, -8.1], "rev-vdW-DF2 with spin–orbit coupling": [9.1, 60.2, -0.3, -8.1], "optB86b-vdW": [7.9, 57.0, -0.3, -7.2], "LDA": [13.0, 78.1, -0.4, -11.8], "HSE06": [6.8, 49.7, -0.4, -6.3]}, "electrons_moved_up_across_each_gap_1e12_per_cm2": {"r²SCAN+rVV10": [-0.05, -1.69, 0.04, 0.06]}, "gap_eV": {"r²SCAN+rVV10": 1.228, "rev-vdW-DF2": 1.053, "rev-vdW-DF2 with spin–orbit coupling": 0.98, "optB86b-vdW": 1.088, "LDA": 0.923, "HSE06": 1.686}, "valence_and_conduction_edges_against_the_vacuum_above_eV": {"r²SCAN+rVV10": [-5.306, -4.078], "rev-vdW-DF2": [-5.342, -4.289], "rev-vdW-DF2 with spin–orbit coupling": [-5.336, -4.356], "optB86b-vdW": [-5.314, -4.227], "LDA": [-5.255, -4.332], "HSE06": [-5.512, -3.826]}, "their_places": {"r²SCAN+rVV10": ["Γ, with 10%, 36%, 34%, 16% and 3% on the layers from the bottom", "0.53 of the way from Γ to K, with 4%, 13%, 33%, 36% and 14% on the layers from the bottom"], "rev-vdW-DF2 with spin–orbit coupling": ["Γ, with 10%, 38%, 34%, 15% and 3% on the layers from the bottom", "0.53 of the way from Γ to K, with 4%, 22%, 45%, 18% and 12% on the layers from the bottom"], "HSE06": ["Γ, with 9%, 35%, 35%, 18% and 3% on the layers from the bottom", "0.53 of the way from Γ to K, with 4%, 14%, 33%, 35% and 14% on the layers from the bottom"]}, "r²SCAN+rVV10_structure": {"cell_A": [[2.7482, -1.5867, 0.0], [2.7482, 1.5867, 0.0], [0.0, 0.0, 43.0]], "fractional_positions": {"S": "0.0000 0.0000 0.1726; 0.0000 0.0000 0.2454; 0.3333 0.3333 0.3182; 0.3333 0.3333 0.3910; 0.6667 0.6667 0.4635; 0.6667 0.6667 0.5363; 0.3333 0.3333 0.6090; 0.3333 0.3333 0.6818; 0.6667 0.6667 0.7547; 0.6667 0.6667 0.8275", "W": "0.3333 0.3333 0.2090; 0.0000 0.0000 0.3547; 0.3333 0.3333 0.4999; 0.6667 0.6667 0.6454; 0.3333 0.3333 0.7911"}}, "run_times": ["r²SCAN+rVV10 relaxation in VASP, 3 runs (3 atoms): 62 to 98 s each on 8 vCPUs (AMD EPYC).", "r²SCAN+rVV10 relaxation in VASP (15 atoms): 664 s on 16 vCPUs (Intel Xeon).", "r²SCAN+rVV10 single point and bands in VASP (15 atoms): 334 s on 32 vCPUs (AMD EPYC).", "rev-vdW-DF2 relaxation in VASP, 3 runs (3 to 15 atoms): 80 to 304 s each on 8 vCPUs (AMD EPYC).", "rev-vdW-DF2 single point and bands in VASP (15 atoms): 215 s on 16 vCPUs (AMD EPYC).", "rev-vdW-DF2 single point and bands with spin–orbit coupling in VASP (15 atoms): 1,153 s on 32 vCPUs (AMD EPYC).", "optB86b-vdW relaxation in VASP, 3 runs (3 to 15 atoms): 68 to 377 s each on 8 vCPUs (AMD EPYC).", "optB86b-vdW single point and bands in VASP (15 atoms): 313 s on 16 vCPUs (AMD EPYC).", "LDA relaxation in VASP, 3 runs (3 to 15 atoms): 35 to 562 s each on 8 vCPUs (AMD EPYC).", "LDA single point and bands in VASP (15 atoms): 179 s on 16 vCPUs (Intel Xeon).", "r²SCAN+rVV10 single points with spin in VASP (15 atoms): 2,662 s on 16 vCPUs (AMD EPYC).", "r²SCAN+rVV10 single points of the layers, together and alone, in VASP (15 atoms): 513 s on 16 vCPUs (AMD EPYC).", "HSE06-D3(BJ) single point in VASP (15 atoms): 1,058 s on 32 vCPUs (AMD EPYC)."]}